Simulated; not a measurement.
{"formula": "Mn", "space_group": "Cmcm", "property": "plasma frequency and Fermi velocity", "method": {"name": "r²SCAN", "program": "The DFT code and BoltzTraP2 26.3.1", "known_error": "In our tests on 28 metals, its plasma frequencies missed the measured ones by 13% in the median and were mostly too high, most of all in the magnets Fe and FeSn, at 1.7 and 2.6 times the measured."}, "notes": ["BoltzTraP2 interpolated the bands from 549 irreducible k-points. The sums over the Fermi surface are at 300 K, without spin–orbit coupling. The plasma frequency is Drude's, unscreened. All electrons are taken to have one mean free path λ, which isn't calculated. Correlations that make electrons heavier are left out.", "These are the figures of the magnetic order that is given, and can change much with that order.", "The remaining notes are on the crystal's structure and ground state.", "r²SCAN can give a metal moments that are too large, or that the real one lacks, and can choose the wrong order.", "r²SCAN's large moments on Mn made several metals' volumes over 5% too large in our tests."], "structure": {"cell": {"a": 2.822, "b": 4.683, "c": 4.443}, "sites": [["Mn", "4c", 0, 0.1907, 0.25]], "relaxed_in": "r²SCAN", "starting_structure": "a calculated one from the Alexandria database"}, "values": {"plasma_frequency_eV": 4.32, "rms_fermi_velocity_1e5_m_per_s": 3.75, "resistivity_times_mean_free_path_1e-16_ohm_m2": 10.9, "lowest_plasma_frequency_eV": 3.38, "highest_plasma_frequency_eV": 5.6, "resistivity_times_mean_free_path_along_best_axis_1e-16_ohm_m2": 7.63, "resistivity_times_mean_free_path_along_worst_axis_1e-16_ohm_m2": 15.2}, "ground_state": {"method": "r²SCAN", "program": "dft", "energy_above_hull_meV_per_atom": 0, "magnetic_order": "antiferromagnetic"}, "notes_on_the_results": {"notes": ["The plasma frequency is 5.60 eV along a, 3.65 along c and 3.38 along b, with a root mean square of 4.32. On their own k-mesh, these sums have 0.75 states per eV and atom at the Fermi level.", "The resistivity times λ is 7.63 × 10⁻¹⁶ Ω m² along a, 12.7 along c and 15.2 along b, with a harmonic mean of 10.9.", "The remaining notes are on the crystal's structure and ground state.", "The crystal's relaxation began in space group P6_3/mmc with 2 atoms in the primitive cell, and didn't keep that symmetry."]}, "run_times": {"this_property": ["r²SCAN single point with band energies, 3 runs (4 atoms, 3,520 k-points, spin-polarised): from 12 s (bands at 208 k-points) to 14 s (bands at 320 k-points) on 16 vCPUs (AMD EPYC), summing to 39 s.", "BoltzTraP2, band interpolation and Boltzmann transport, 2 runs (4 atoms, 8 bands): 7 s (208 irreducible k-points) and 9 s (549 irreducible k-points) on 4 vCPUs (Intel Xeon).", "Together these used 11 vCPU-minutes."]}}